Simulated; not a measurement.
{"formula": "TlAsTe2", "space_group": "R3m", "property": "spin–orbit splittings at the band edges", "method": {"name": "r²SCAN with spin–orbit coupling", "program": "dft", "known_error": "In our tests on 11 semiconductors with no atom heavier than tellurium, r²SCAN's split-off energies were typically 5% under the measured ones (in Carrier and Wei, arXiv:cond-mat/0403409), while its gaps are usually too narrow, and its spin splittings have had only one test against measurement (Sakano et al., arXiv:1205.3005)."}, "notes": ["The bands, and so the gap, were made self-consistent with spin–orbit coupling, with no atom moved.", "The remaining notes are on the crystal's structure and ground state.", "With spin–orbit coupling a gap in r²SCAN+rVV10 is usually too narrow, so it needn't be nearer the real one than the gap without."], "caution": "The crystal's structure or ground state is in some doubt; see the notes after the results.", "structure": {"cell": {"a": 4.17, "c": 24.237}, "sites": [["Tl", "3a", 0, 0, 0], ["As", "3a", 0, 0, 0.1698], ["Te", "3a", 0, 0, 0.5715], ["Te", "3a", 0, 0, 0.7708]], "relaxed_in": "r²SCAN+rVV10", "starting_structure": "a calculated one from the Alexandria database"}, "values": {"r²SCAN_gap_without_the_coupling_eV": 0.34, "r²SCAN_gap_with_the_coupling_eV": 0.0}, "measured": ["Measured on TlAsTe2 (amorphous): optical gap 0.62 eV (300 K)."], "ground_state": {"method": "r²SCAN+rVV10", "program": "dft", "energy_above_hull_meV_per_atom": 23, "magnetic_order": "none"}, "notes_on_the_results": {"notes": ["With the coupling any gap is under 0.05 eV in this functional, so there are no band edges to tell of.", "HSE06 with the coupling keeps a gap, of 0.15 eV.", "The remaining notes are on the crystal's structure and ground state.", "Another structure of this formula, one built by analogy with a form of TlSbTe₂, in space group R-3m, lies 6 meV per atom below the crystal.", "In r²SCAN+rVV10, a gap as narrow as this crystal's is often half the real one, or less."]}, "run_times": {"this_property": ["r²SCAN single point, 2 runs (4 atoms): 6 s (100 k-points) and 8 s (392 k-points) on 4 vCPUs (Intel Xeon).", "r²SCAN single point with band energies, 3 runs (4 atoms, 242 k-points): from 9 s (bands at 11 k-points) to 40 s (bands at 151 k-points) on 4 vCPUs (Intel Xeon), summing to 66 s.", "r²SCAN+SOC single point with band energies (4 atoms, 196 k-points, with a search for the band edges over many further k-points): 21 s on 16 vCPUs (Intel Xeon).", "Together these used 11 vCPU-minutes."]}}